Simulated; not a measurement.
{"title": "CF₃I breaking its C–I bond, on bare Si(111), with adatoms and rest atoms (2×2)", "sort": "an etchant's dissociation", "process": "chemical etching, by neutral molecules or atoms in a vacuum, with no ions, light or solvent", "equation": "the surface + CF₃I(g) → CF₃ (on 1 Si) + I (on 1 Si)", "notation": "A star marks an atom that is bound to the rest of the solid, a dot a dangling bond, and (g) one molecule or atom in the gas.", "surface": "bare Si(111), with adatoms and rest atoms (2×2).", "molecules": ["CF₃I, trifluoroiodomethane"], "series": [{"series": "A molecule breaks one of its bonds on a bare surface (the surface: bare Si(111), with adatoms and rest atoms (2×2))", "what_changes": "the etchant", "here": "CF₃I"}, {"series": "A molecule breaks one of its bonds on a bare surface (the etchant: CF₃I)", "what_changes": "the surface and its site", "here": "bare Si(111), with adatoms and rest atoms (2×2)"}], "method": {"slab": "The slab was cut from the bulk crystal, with 3 bilayers, adatoms on T4 sites and an H-capped back. The lowest bilayer and its H are held. For this record DFT relaxed all but the 36 held atoms of the slab's 87 (Si₇₅H₁₂), in a periodic cell of 13.31 by 13.31 Å at 120° (1.54 nm²) that is 27.5 Å high.", "dft": "Plane-wave PAW DFT, with a cutoff of 570 eV (around which the plane waves fade out), a 2×2 mesh of k-points shifted from Γ by 0.5 and 0.5 of a step, Gaussian smearing of 0.01 eV and a dipole correction. Each gas is one molecule in a box, at the same cutoff. Structures were converged on r²SCAN+rVV10's own forces, to 0.03 eV/Å unless a doubt says otherwise, by our optimiser, in which a learned potential only chooses the next point. Each energy is then a single point with a search for lower electronic states, magnetic ones included. The values in HSE06-D3(BJ), rev-vdW-DF2 and RPBE are such single points on r²SCAN+rVV10's structures, and not those methods' own minima or saddles. RPBE has no dispersion term, so can put a state that dispersion binds, as it does a large adsorbed molecule, far too high.", "search": "Paths were searched with the potential PET-MAD (PET-MAD-S 1.6, learned from r²SCAN without spin), with D3(BJ) added. From 4 choices of reacting atoms it relaxed 161 poses with the bonds half made, tried to climb from 26 of them to saddles, and drove the bonds from 10 other starts, and found 13 paths, repeats included. The choices were of these sorts: with only I drawn to Si; with I drawn to Si and C to Si. 2 of the lowest paths were then tried in DFT. The record gives one that runs downhill from the gas if there is one, and otherwise the lowest, preferring those without side reactions. Each saddle has a negative curvature in DFT, and was followed down on both sides. A lower path, or another reaction altogether, may exist. Any barrier between the gas and the path's start wasn't searched for in DFT. Beside those counts, a second search from 40 new starts, with another learned potential, offered DFT no further path. The lowest product was sought from poses of the whole gas, and then by 443 relaxations in another learned potential, with the fragments set down at random sites or as in like cases' products. DFT relaxed 5 of the forms that those searches gave. The times that are listed leave out those searches' runs on the potentials.", "zero_point_terms": "They are harmonic, from the vibrations of 14 atoms at and around the reacting bonds, with all the others held.", "warnings": "The optimiser's points go through the program's interface for dynamics, which can warn of a trajectory's energy whenever the search jumps to an unrelated structure. A real change of electronic state at a given structure shows against its single point, and is then listed as a doubt."}, "known_errors": ["This sort of step hasn't been checked against measurements. Where 17 saddles from the same search were set against experiments, mostly for small molecules on silicon and metals, r²SCAN+rVV10's energy from the gas was off by 0.38 eV on average (70% of their mean size), and too low in 16.", "In a random 44 steps with a whole barrier, a harder search from another seed moved that by a mean 0.04 eV (3%), and lowered no highest saddle by over 0.05 eV, but in two it found only a barrier 0.3 or 0.5 eV (5 or 48%) higher. Of eight with a partial or stray path, it lowered one by 1.05 eV (75% of those barriers' mean). Of 11 with no barrier, it gave a saddle in one. ", "Energies are electronic ones, extrapolated to no smearing, with no zero-point, thermal or entropy terms and no spin–orbit coupling. They hold for this slab and coverage, and the slab's size wasn't varied for this case.", "The usual search tries only some starts, at nearby pairs of sites, so for a dissociation it can miss a much easier route, such as an attack from another side or by a farther atom."], "doubts": ["Some of these results are doubtful; see the notes after them."], "reacting_bonds": {"mechanism_searched": "One C–I bond parts. The halves were drawn towards open atoms of the surface, but are free to end anywhere, or to part further.", "site_and_mechanism": "with I drawn to Si and C to Si", "bonds_to_break": ["I92–C88"], "pairs_that_the_search_drew_together": ["Si62–I92", "Si73–C88"]}, "outcome": "One saddle was found on the path. The lowest product found with no other bond of the gas parted is another form of CF₃ (on 1 Si) + I (on 1 Si), which leaves two unpaired electrons on the surface.", "values": [{"quantity": "barrier", "definition": "The energy of the saddle less that of the path's start.", "eV": {"r²SCAN+rVV10": 0.33, "HSE06-D3(BJ)": 0.39, "rev-vdW-DF2": 0.28, "RPBE": 0.44}, "agreement": "The slab's 3 methods with dispersion span 0.11 eV, or 33% of r²SCAN+rVV10's value.", "zero_point_term_to_add_eV": {"r²SCAN+rVV10": -0.03}}, {"quantity": "saddle's energy from the gas", "definition": "The energy of the saddle less that of the reactants apart. It's negative where the saddle lies below the gas's level.", "eV": {"r²SCAN+rVV10": -0.22, "HSE06-D3(BJ)": -0.18, "rev-vdW-DF2": -0.28, "RPBE": 0.26}, "agreement": "The slab's 3 methods with dispersion agree on the sign, and span 0.10 eV, or 45% of r²SCAN+rVV10's value. RPBE, without dispersion, has the opposite sign to r²SCAN+rVV10.", "zero_point_term_to_add_eV": {"r²SCAN+rVV10": -0.03}}, {"quantity": "reverse barrier", "definition": "The energy of the saddle less that of the path's end.", "eV": {"r²SCAN+rVV10": 2.95, "HSE06-D3(BJ)": 3.21, "rev-vdW-DF2": 2.62, "RPBE": 2.66}, "agreement": "The slab's 3 methods with dispersion span 0.59 eV, or 20% of r²SCAN+rVV10's value.", "zero_point_term_to_add_eV": {"r²SCAN+rVV10": -0.07}}, {"quantity": "adsorption energy", "definition": "The energy of the path's start less that of the reactants apart. It's negative where the gas binds, before it reacts. Only places near the reacting sites were searched.", "eV": {"r²SCAN+rVV10": -0.55, "HSE06-D3(BJ)": -0.57, "rev-vdW-DF2": -0.56, "RPBE": -0.18}, "agreement": "The slab's 3 methods with dispersion agree on the sign, and span 0.02 eV, or 4% of r²SCAN+rVV10's value. RPBE, without dispersion, has the same sign as r²SCAN+rVV10.", "zero_point_term_to_add_eV": {"r²SCAN+rVV10": 0.0}}, {"quantity": "reaction energy", "definition": "The energy of the path's end less that of the reactants apart. It's negative where the step releases energy. The product is the minimum in which this path ends, and may not be the lowest.", "eV": {"r²SCAN+rVV10": -3.17, "HSE06-D3(BJ)": -3.4, "rev-vdW-DF2": -2.9, "RPBE": -2.41}, "agreement": "The slab's 3 methods with dispersion agree on the sign, and span 0.50 eV, or 16% of r²SCAN+rVV10's value. RPBE, without dispersion, has the same sign as r²SCAN+rVV10.", "zero_point_term_to_add_eV": {"r²SCAN+rVV10": 0.04}}, {"quantity": "reaction energy to the lowest product found", "definition": "The energy of the same bond's splitting, to the lowest product of a separate search over sites and conformers, which a learned potential proposed and DFT relaxed. No path to that product was calculated. This case's series take this value. In it C88 is bonded to F90, F91, F89 and Si67; I92 is bonded to Si62.", "eV": {"r²SCAN+rVV10": -3.44, "HSE06-D3(BJ)": -3.61, "rev-vdW-DF2": -3.06, "RPBE": -2.37}, "agreement": "The slab's 3 methods with dispersion agree on the sign, and span 0.55 eV, or 16% of r²SCAN+rVV10's value. RPBE, without dispersion, has the same sign as r²SCAN+rVV10."}], "rate_constants": {"about": "log₁₀ of rates in s⁻¹ over one saddle at one site, by harmonic transition-state theory. Each takes its method's energies, and r²SCAN+rVV10's quantum vibrations of the atoms that the zero-point terms cover, with those under 50 cm⁻¹ raised to that. The spread is that of the methods with dispersion. It isn't the whole error, since tunnelling, other paths, anharmonic motion and the other atoms' entropy are left out. None is given where a barrier is too low for the theory, or from a molecule that the method binds by under 3kT. They haven't been checked against measurements, and aren't rates of growth or etching.", "tables": [{"of": "From the gas over the saddle. It's for a free site and an ideal gas at 1 Torr, and holds while adsorbed molecules mostly desorb again. None is given where they would mostly fill the site.", "rates": [{"celsius": 25, "log10_per_second": {"r²SCAN+rVV10": null, "HSE06-D3(BJ)": 4.2, "rev-vdW-DF2": null, "RPBE": -3.3}}, {"celsius": 250, "log10_per_second": {"r²SCAN+rVV10": 3.5, "HSE06-D3(BJ)": 3.1, "rev-vdW-DF2": 4.1, "RPBE": -1.1}, "spread_in_decades": 1.0}, {"celsius": 600, "log10_per_second": {"r²SCAN+rVV10": 3.0, "HSE06-D3(BJ)": 2.8, "rev-vdW-DF2": 3.4, "RPBE": 0.3}, "spread_in_decades": 0.6}]}, {"of": "From the path's start over the saddle. The molecule can desorb instead, so this doesn't rank gases by how readily they react.", "rates": [{"celsius": 25, "log10_per_second": {"r²SCAN+rVV10": 7.5, "HSE06-D3(BJ)": 6.4, "rev-vdW-DF2": 8.3, "RPBE": 5.6}, "spread_in_decades": 1.9}, {"celsius": 250, "log10_per_second": {"r²SCAN+rVV10": 9.8, "HSE06-D3(BJ)": 9.1, "rev-vdW-DF2": 10.2, "RPBE": 8.7}, "spread_in_decades": 1.1}, {"celsius": 600, "log10_per_second": {"r²SCAN+rVV10": 11.0, "HSE06-D3(BJ)": 10.6, "rev-vdW-DF2": 11.2, "RPBE": null}, "spread_in_decades": 0.6}]}, {"of": "Backwards from the path's end over the saddle.", "rates": [{"celsius": 25, "log10_per_second": {"r²SCAN+rVV10": -35.6, "HSE06-D3(BJ)": -40.1, "rev-vdW-DF2": -30.1, "RPBE": -30.8}, "spread_in_decades": 10.0}, {"celsius": 250, "log10_per_second": {"r²SCAN+rVV10": -14.5, "HSE06-D3(BJ)": -17.0, "rev-vdW-DF2": -11.3, "RPBE": -11.7}, "spread_in_decades": 5.7}, {"celsius": 600, "log10_per_second": {"r²SCAN+rVV10": -3.2, "HSE06-D3(BJ)": -4.7, "rev-vdW-DF2": -1.3, "RPBE": -1.5}, "spread_in_decades": 3.4}]}]}, "states": {"about": "All of these are r²SCAN+rVV10's, unless a key names another method. An atom's number is its place in the cell, and a bonded neighbour is any atom within about 1.3 times the sum of the covalent radii, which at a saddle can be a mere contact. Energies count from the surface before the step, with any arriving gas far away. An imaginary wavenumber is from DFT's curvature along a direction that the optimiser's model gave, so its size is a lower limit. Bader's charges are left out where their basins were doubtful, and on a slab with covalent bonds between like atoms, where their signs can mislead. Löwdin's are on another scale, and are too positive by the electrons that their orbitals miss, as their mean shows. A slab's gap and edges are those of the whole thin slab at its k-points, surface states and underside included, so they aren't the material's own. Those points omit Γ, so they can overstate even the slab's gap, and serve only to compare states. Where a molecule has no bound empty level, its LUMO is a state of its box. The dipole is the whole cell's, and is positive where its positive end is on top.", "in_order": [{"state": "the surface before the step", "is": "a minimum", "bonded_neighbours_Å": {"Si62": "Si59 2.35, Si51 2.35, Si50 2.35", "Si73": "Si49 2.40, Si64 2.47, Si61 2.47, Si65 2.47"}, "loewdin_charges_e": {"Si62": -0.18, "Si73": 0.15, "mean of all atoms": 0.04}, "gap_eV": {"r²SCAN+rVV10": 0.81, "HSE06-D3(BJ)": 1.13}, "band_edges_from_the_vacuum_eV": {"r²SCAN+rVV10": {"highest_filled": -5.11, "lowest_empty": -4.31}, "HSE06-D3(BJ)": {"highest_filled": -5.25, "lowest_empty": -4.11}}, "dipole_e_Å": -0.2}, {"state": "the arriving gas", "is": "a molecule of CIF₃", "lengths_Å": {"I92–C88": 2.16}, "bonded_neighbours_Å": {"C88": "F91 1.33, F90 1.33, F89 1.33, I92 2.16", "I92": "C88 2.16"}, "loewdin_charges_e": {"C88": 0.81, "I92": 0.09, "mean of all atoms": 0.05}, "homo_lumo_gap_eV": {"r²SCAN+rVV10": 4.68, "HSE06-D3(BJ)": 5.56}}, {"state": "the path's start", "is": "a minimum", "energy_eV": -0.55, "lengths_Å": {"I92–C88": 2.26, "Si62–I92": 2.96, "Si73–C88": 4.54}, "bonded_neighbours_Å": {"Si62": "Si50 2.34, Si51 2.34, Si59 2.34, I92 2.96", "Si73": "Si49 2.41, Si61 2.46, Si65 2.46, Si64 2.48", "C88": "F90 1.34, F91 1.34, F89 1.34, I92 2.26", "I92": "C88 2.26, Si62 2.96"}, "loewdin_charges_e": {"Si62": -0.14, "Si73": 0.18, "C88": 0.74, "I92": 0.07, "mean of all atoms": 0.04}, "gap_eV": {"r²SCAN+rVV10": 0.68, "HSE06-D3(BJ)": 1.02}, "dipole_e_Å": -0.71}, {"state": "the saddle", "is": "a saddle", "energy_eV": -0.22, "lengths_Å": {"I92–C88": 2.68, "Si62–I92": 2.59, "Si73–C88": 3.09}, "imaginary_wavenumber_per_cm": 162, "bonded_neighbours_Å": {"Si62": "Si50 2.33, Si59 2.33, Si51 2.34, I92 2.59", "Si73": "Si65 2.48, Si61 2.48, Si49 2.48, Si64 2.50", "C88": "F90 1.35, F91 1.35, F89 1.35", "I92": "Si62 2.59"}, "loewdin_charges_e": {"Si62": 0.03, "Si73": 0.21, "C88": 0.63, "I92": 0.06, "mean of all atoms": 0.04}, "gap_eV": {"r²SCAN+rVV10": 0.52, "HSE06-D3(BJ)": 0.68}, "dipole_e_Å": -0.78}, {"state": "the path's end", "is": "a minimum", "energy_eV": -3.17, "lengths_Å": {"I92–C88": 4.66, "Si62–I92": 2.48, "Si73–C88": 1.96}, "bonded_neighbours_Å": {"Si62": "Si51 2.33, Si59 2.34, Si50 2.34, I92 2.48", "Si73": "C88 1.96, Si64 2.44, Si65 2.44, Si61 2.44, Si49 2.62", "C88": "F90 1.35, F91 1.35, F89 1.35, Si73 1.96", "I92": "Si62 2.48"}, "loewdin_charges_e": {"Si62": 0.19, "Si73": 0.33, "C88": 0.7, "I92": -0.09, "mean of all atoms": 0.04}, "gap_eV": {"r²SCAN+rVV10": 0.71, "HSE06-D3(BJ)": 1.03}, "dipole_e_Å": -0.47}]}, "structures": {"about": "Positions in Å of the reacting groups and the atoms that hold them, with the vacuum along +z. The minima and saddles are r²SCAN+rVV10's. The slab is periodic in its plane, so two bonded atoms may be printed a cell apart.", "the path's start": "Si49 4.44 -3.84 13.34; Si50 4.34 0.00 13.90; Si51 1.16 1.84 13.91; Si59 1.16 -1.83 13.90; Si61 2.34 -3.85 14.46; Si62 2.22 0.01 14.89; Si64 5.50 -5.67 14.45; Si65 5.50 -2.02 14.46; Si73 4.44 -3.84 15.75; C88 2.86 -2.09 19.62; F89 3.99 -2.81 19.56; F90 2.97 -1.24 20.65; F91 1.86 -2.94 19.88; I92 2.51 -0.99 17.67", "the saddle": "Si49 4.45 -3.85 13.38; Si50 4.41 0.00 13.85; Si51 1.13 1.90 13.91; Si59 1.13 -1.90 13.86; Si61 2.35 -3.85 14.50; Si62 2.23 -0.01 14.68; Si64 5.49 -5.65 14.54; Si65 5.49 -2.03 14.50; Si73 4.42 -3.81 15.85; C88 3.90 -2.74 18.70; F89 5.24 -2.90 18.71; F90 3.59 -2.08 19.84; F91 3.34 -3.97 18.81; I92 2.81 -0.96 17.02", "the path's end": "Si49 4.44 -3.85 13.29; Si50 4.45 -0.03 13.89; Si51 1.11 1.93 13.86; Si59 1.13 -1.95 13.89; Si61 2.43 -3.88 14.54; Si62 2.22 0.01 14.57; Si64 5.45 -5.60 14.53; Si65 5.47 -2.12 14.54; Si73 4.45 -3.85 15.92; C88 4.50 -3.92 17.87; F89 5.78 -3.96 18.33; F90 3.91 -2.85 18.46; F91 3.88 -5.02 18.35; I92 2.19 0.05 17.05"}, "notes_on_the_results": {"doubts": ["The (2×2) pattern is a model of the real face's larger 7×7 reconstruction.", "The program warned of the lowest product in HSE06-D3(BJ) (dispersion reference change)."]}, "run_times": ["search for the step's paths with the learned potential PET-MAD and D3(BJ) (92 atoms): 3,468 s on 16 vCPUs (AMD EPYC).", "starts for a second search with the learned potential PET-MAD and D3(BJ) (92 atoms): 169 s on 8 vCPUs (Intel Xeon).", "searches for saddles and their ends with a learned potential, and not DFT (92 atoms): 55 s on one shared H100.", "r²SCAN+rVV10 relaxation, with the learned potential PET-MAD choosing the steps, 10 runs (87 to 92 atoms): 106 to 990 s each on 16 vCPUs (AMD EPYC, AMD EPYC 9755, Intel Xeon, Intel Xeon 6975P-C, Intel Xeon Platinum 8488C).", "r²SCAN+rVV10 single point, with a search for lower electronic states, 13 runs (87 to 92 atoms): 148 to 921 s each on 16 vCPUs (AMD EPYC, AMD EPYC 9755, Intel Xeon, Intel Xeon 6975P-C).", "r²SCAN+rVV10 relaxation of a molecule in the DFT code, with the learned potential PET-MAD choosing the steps (5 atoms): 33 s on 8 vCPUs (Intel Xeon).", "r²SCAN+rVV10 single point of a molecule in the DFT code, with a search for lower electronic states (5 atoms): 36 s on 8 vCPUs (Intel Xeon).", "r²SCAN+rVV10 search for saddles and their ends in the DFT code, with the learned potential PET-MAD choosing the steps (92 atoms): 1,397 s on 16 vCPUs (Intel Xeon).", "rev-vdW-DF2 single point, with a search for lower electronic states, 2 runs (87 to 92 atoms): 175 to 281 s each on 16 vCPUs (AMD EPYC 9755, Intel Xeon 6975P-C).", "RPBE single point, with a search for lower electronic states, 2 runs (87 to 92 atoms): 148 to 255 s each on 16 vCPUs (Intel Xeon, Intel Xeon 6975P-C).", "HSE06-D3(BJ) single point, with a search for lower electronic states (92 atoms): 30 s on one H100.", "rev-vdW-DF2 single point of a molecule in the DFT code, with a search for lower electronic states (5 atoms): 27 s on 8 vCPUs (AMD EPYC).", "RPBE single point of a molecule in the DFT code, with a search for lower electronic states (5 atoms): 19 s on 8 vCPUs (AMD EPYC).", "HSE06-D3(BJ) single point of a molecule in the DFT code, with a search for lower electronic states (5 atoms): 36 s on 8 vCPUs (AMD EPYC).", "HSE06-D3(BJ) single point, with a search for lower electronic states (87 atoms): 433 s on 16 vCPUs (AMD EPYC).", "rev-vdW-DF2 single points on 3 structures in the DFT code, with a search for lower electronic states (92 atoms): 982 s on 16 vCPUs (Intel Xeon).", "RPBE single points on 3 structures in the DFT code, with a search for lower electronic states (92 atoms): 417 s on 16 vCPUs (AMD EPYC).", "HSE06-D3(BJ) single points on 3 structures in the DFT code, with a search for lower electronic states (92 atoms): 6,345 s on 16 vCPUs (Intel Xeon Platinum 8259CL).", "r²SCAN+rVV10 force constants by finite differences in the DFT code, 4 runs (87 to 92 atoms): 579 to 2,357 s each on 16 vCPUs (AMD EPYC, Intel Xeon).", "r²SCAN+rVV10 force constants by finite differences in the DFT code (5 atoms): 164 s on 8 vCPUs (AMD EPYC)."]}